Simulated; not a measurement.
{"formula": "Ga2Te2S", "space_group": "Cc", "property": "effective masses", "method": {"name": "r²SCAN+rVV10 without spin–orbit coupling or phonons, as the bare bands' conductivity masses, averaged over each edge's carriers at 300 K", "program": "The DFT code and BoltzTraP2 26.3.1", "known_error": "In our tests against HSE06 with spin–orbit coupling, r²SCAN's mean masses were 8% off for the electrons of 12 semiconductors and 13% off for the holes of nine, which were mostly too light."}, "notes": ["A carrier's mass is the harmonic mean over directions.", "The distance to the next band is the least at one k-point, among the states within 0.1 eV of the edge.", "Spin–orbit coupling on its heavy atoms can change the masses markedly.", "Coordinates of k are in the reciprocal axes of the conventional cell.", "The remaining notes are on the crystal's structure and ground state.", "The gap in r²SCAN+rVV10 is typically 20 to 30% too narrow, by our tests.", "With spin–orbit coupling a gap in r²SCAN+rVV10 is usually too narrow, so it needn't be nearer the real one than the gap without."], "values": {"electron_mass_mₑ": 0.39, "electron_masses_by_direction_mₑ": {"at 8° from the normal to the bc plane": 0.3, "at 8° from c": 0.42, "along b": 0.51}, "electron_density_of_states_mass_mₑ": 0.51, "effective_density_of_conduction_states_at_300_K_per_cm3": 9.2e+18, "conduction_bottom_at": "Γ", "distance_to_the_next_conduction_band_eV": 0.01, "hole_mass_mₑ": 1.1, "hole_masses_by_direction_mₑ": {"at 14° from c": 0.52, "across that direction": 2.4}, "hole_density_of_states_mass_mₑ": 2.8, "effective_density_of_valence_states_at_300_K_per_cm3": 1.2e+20, "valence_top_at": "near k = (0, 0.2, 0)", "distance_to_the_next_valence_band_eV": 0.52}, "structure": {"cell": {"a": 12.02, "b": 7.522, "c": 7.362, "beta": 120.33}, "sites": [["Ga", "4a", 0, 0.0523, 0], ["Ga", "4a", 0.1761, 0.4029, 0.5117], ["Te", "4a", 0.0285, 0.3959, 0.1026], ["Te", "4a", 0.2111, 0.1152, 0.7153], ["S", "4a", 0.3703, 0.4449, 0.1327]], "relaxed_in": "r²SCAN+rVV10", "starting_structure": "a calculated one from the Open Quantum Materials Database"}, "ground_state": {"method": "r²SCAN+rVV10", "program": "dft", "energy_above_hull_meV_per_atom": 52, "magnetic_order": "none"}, "notes_on_the_results": {"notes": ["The valence band comes within 0.02 eV of its top at Γ too.", "The remaining notes are on the crystal's structure and ground state.", "Another structure of this formula, one from OQMD in space group Cc too but with its atoms arranged differently, lies 19 meV per atom below the crystal."]}, "run_times": {"this_property": ["r²SCAN+rVV10 single point with band energies, 6 runs (10 atoms, 36 k-points): from 8 s (bands at 57 k-points) to 51 s (bands at 320 k-points) on 16 vCPUs, summing to 1.9 min.", "r²SCAN+rVV10 single point with band energies (10 atoms, 36 k-points, bands at 1 k-point): 15 s on 4 vCPUs (Intel Xeon).", "BoltzTraP2, band interpolation and Boltzmann transport (10 atoms, 3 bands, 687 irreducible k-points): 28 s on 4 vCPUs (AMD EPYC).", "Together these used 33 vCPU-minutes."]}}